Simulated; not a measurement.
{"film": "amorphous InGaZnO₄", "defect": "one H in an oxygen vacancy", "method": "Plane-wave PAW DFT in VASP 6.6.1, with the potentials In_d, Ga_d_GW, Zn, O and H, at 450 eV, in a periodic amorphous cell of about 72 metal atoms, made self-consistent at the one k-point (¼, ¼, ¼). Each run begins with a rough one in PBEsol, which in a charged cell gives a BRMIX warning, as it starts from neutral atoms. Every run is a single point at a structure that r²SCAN relaxed in our DFT code, in a cell that a learned potential had quenched. A defect's structure is a minimum from a search about one site. It needn't be the lowest there, nor its charge the stable one. The cell has one defect for about 100 O, and a uniform background cancels any charge. Its O are matched to the perfect film's by the least movement, which also names any vacant site, and a distance from the defect is from the nearest of that site and its H. r²SCAN and LAK are meta-GGAs, and HSE06 is a screened hybrid. A shift is a core electron's binding energy, as XPS sees it, less its element's mean in the perfect cell. An initial-state shift has no hole, and is that of the depth of r²SCAN's 1s level, for the metals too. A shift with the hole comes from the cost in total energy of taking an electron from one atom's O 1s, In 3d, Ga 2p or Zn 2p shell and out of the cell, while the valence electrons relax, without spin, and the atoms and the other core electrons are held. That cost less the 1s level's depth is set against its mean over eight O, or two atoms of that metal, drawn at random from the perfect cell, and the difference is added to the initial-state shift. A defect's cell is aligned with the perfect one on the levels of the half of the atoms that lie furthest from the defect. The atoms described are any hydroxyl's O, the nearest metal to any H on metal and, where electrons are trapped, the nearby metal or pair of metals whose spheres gain most s electrons in r²SCAN. Beside an H, those must also match the metals that hold the electrons in our DFT code. If that leaves no O or no metal, the most changed one is added, which is that within 4 Å whose 1s level the defect moves most, up or down. In, Ga and Zn count as bonded to O within 2.65, 2.35 and 2.5 Å, and to H within 2.45, 2.2 and 2.25, and H to O within 1.3.", "film's_making": "The film is modelled by 8 cubic, periodic and stoichiometric cells of 168 atoms, with no surface and no hydrogen of their own. A learned potential cooled each from a melt, at 10 K/ps from 1,900 to 700 K, at no pressure. r²SCAN relaxed the cells to zero pressure, though a cube keeps a shear stress of about 1 GPa, and aged them: it put a vacancy (neutral, and +2) or a proton at each O, or a hydride beside each metal atom, relaxed, undid that and relaxed again, and kept any form that was over 0.04 eV lower with no O–O or metal–metal bond. A wider search can still find lower ones. A sputtered or ALD film isn't made so, and its structure may differ.", "known_errors": "An initial-state shift can have the wrong sign beside a defect: in our first 450 or so defects, r²SCAN's hole added 0.4 to 1.0 eV at a hydroxyl, and took 0.3 to 1.0 eV from a metal with trapped electrons, 0.2 ± 0.1 from a hydride's metal and 0.1 ± 0.2 from an O beside a vacancy. Beside a charged defect that was alone, with no free carriers, the shifts would be roughly 0.2 eV higher for each positive charge and lower for each negative one, which can be 100% of them, and that isn't added. The few drawn atoms leave the zero of the shifts with a hole unsure by about 0.04 eV, or 8% of a shift of 0.5 eV. In five defects' cells, a cutoff of 600 eV or four k-points moved r²SCAN's shifts by at most 0.01 eV, or 2% of their mean size. Between gases, such shifts were within about 5% of those of PySCF with all electrons, though each metal had only two or three gases. No larger cell was tried, and no second code has repeated a film.", "lab_check": "Against hydroxyls' measured O 1s shifts in eight crystalline hydroxides and oxyhydroxides, r²SCAN's were 14% (0.16 eV) off on average, mostly too small, which passes our bar of 25%. LAK's and HSE06's were 12% off. In amorphous InGaZnO₄, ZnGa₂O₄ and ZnAl₂O₄, seven separations of O 1s from a metal's line, less the same in that metal's own oxide, were 92% (0.23 eV) off in r²SCAN, which misses that bar, though the sources themselves scatter by 0.1 to 0.3 eV. The shifts of metal–metal bonds in GaSe and InSe had the right sign and were 33% too small, but are too few for a test. No shift at a vacancy or a hydride was checked.", "series": "XPS shifts: single H atoms in oxygen vacancies in amorphous InGaZnO₄", "cell": {"name": "cell 8, site 126", "atoms_with_no_defect": "In24 Ga24 Zn24 O96", "side_Å": 12.92, "film's_density_g/cm³": 5.84}, "charge": "−1", "hydrogen_is": "H on metal", "metals_about_the_vacant_site_in_the_perfect_film": "Ga2Zn", "atoms_within_4_Å_of_the_defect_or_described_below,_by_their_numbers_in_this_cell,_xyz_in_Å": "the vacant site: 3.82 0.48 1.47; H 167: 0.00 0.00 0.00; Ga 43: 1.17 -0.98 -0.57; O 128: 2.51 0.24 0.41; In 13: 2.35 -0.31 2.56; In 22: 4.16 2.04 2.81; In 3: -1.89 -1.18 -0.22; Zn 61: -0.29 1.21 -1.93; In 18: 4.28 -0.63 -0.58; O 127: -0.20 -2.38 -0.71; O 136: -2.02 0.09 1.51; O 88: 1.13 -0.26 -2.35; O 165: 0.32 2.53 -0.58; O 113: -2.04 0.36 -1.62; O 100: 2.38 2.88 1.55; O 138: 4.18 -2.01 2.70; Ga 37: 2.03 2.05 -0.04; O 97: 0.99 -1.86 1.94; O 104: 6.13 0.29 -0.42; In 1: -0.85 -1.02 2.95; O 99: 0.51 0.59 3.20; O 125: 6.32 2.70 1.96; O 156: -1.65 -2.53 1.50; O 76: 3.05 -0.47 4.67; Ga 26: 0.05 -3.27 1.12; O 144: 3.08 2.02 -1.55; O 87: 2.75 -1.98 -0.83; Ga 44: 4.71 -1.22 4.43; Zn 71: -5.75 1.37 0.72; O 146: 5.71 1.54 4.31; O 141: 5.56 -2.38 -0.04; Ga 35: -2.75 1.48 2.31; O 157: 4.88 3.97 -0.17", "about_this_form": ["In r²SCAN this form's highest filled level lies over the conduction edge or within 0.3 eV of it, so in a larger cell the band may take its electrons.", "Its H is bonded as at charge +1, and metals nearby trap the two further electrons. Except in Ga-rich films with no In, such forms nearly always lie over their site's form at +1 in HSE06, even with the Fermi level at the conduction edge."], "atoms": [{"line": "O 1s of atom 144", "is": "the most changed O within 4 Å", "neighbours_(and_how_many_O_each_metal_has)": "Ga at 1.84 Å (4 O), Zn at 1.91 Å (4 O), Zn at 1.91 Å (4 O)", "from_the_defect_Å": 3.47, "in_the_perfect_film": "Ga at 1.87 Å (4 O), Zn at 1.98 Å (4 O), Zn at 2.03 Å (4 O), In at 2.43 Å (6 O)", "moved_from_there_Å": 0.54, "initial-state_shift_in_r²SCAN_eV": -0.49, "of_which_the_change_from_the_perfect_film_eV": -0.95, "shift_with_the_hole_eV": {"r²SCAN": -0.46, "LAK": -0.48, "HSE06": -0.53}}, {"line": "Ga 2p of atom 43", "is": "the nearest metal to an H on metal", "neighbours": "O at 1.88, 1.92, 1.97 and 2.05 Å; H at 1.63 Å; nearest metal Zn at 2.97 Å", "from_the_defect_Å": 1.63, "in_the_perfect_film": "O at 1.79, 1.84, 1.85 and 1.86 Å; nearest metal Zn at 3.14 Å", "moved_from_there_Å": 0.34, "initial-state_shift_in_r²SCAN_eV": -0.28, "of_which_the_change_from_the_perfect_film_eV": 0.09, "shift_with_the_hole_eV": {"r²SCAN": -0.46, "LAK": -0.48, "HSE06": -0.51}}, {"line": "In 3d of atom 22", "is": "a metal with a share of the trapped electrons", "neighbours": "O at 2.10, 2.21, 2.34 and 2.41 Å; nearest metal In at 2.98 Å", "from_the_defect_Å": 2.09, "in_the_perfect_film": "O at 2.09, 2.12, 2.12, 2.17 and 2.31 Å; nearest metal Ga at 3.13 Å", "moved_from_there_Å": 0.16, "s_electrons_gained_in_r²SCAN": 0.18, "initial-state_shift_in_r²SCAN_eV": -0.09, "of_which_the_change_from_the_perfect_film_eV": -0.17, "shift_with_the_hole_eV": {"r²SCAN": -0.85, "LAK": -0.88, "HSE06": -0.94}}, {"line": "In 3d of atom 13", "is": "a metal with a share of the trapped electrons", "neighbours": "O at 2.15, 2.15, 2.22, 2.23 and 2.50 Å; nearest metal In at 2.98 Å", "from_the_defect_Å": 2.0, "in_the_perfect_film": "O at 2.04, 2.09, 2.18, 2.19 and 2.38 Å; nearest metal Ga at 3.16 Å", "moved_from_there_Å": 0.28, "s_electrons_gained_in_r²SCAN": 0.05, "initial-state_shift_in_r²SCAN_eV": 0.14, "of_which_the_change_from_the_perfect_film_eV": 0.12, "shift_with_the_hole_eV": {"r²SCAN": -0.43, "LAK": -0.48, "HSE06": -0.5}}], "other_atoms_within_4_Å": {"columns": "the atom (and its neighbours), its distance from the defect in Å, its initial-state shift in r²SCAN, and the change in that from the perfect film, in eV", "rows": ["O 128 (In2Ga2, was Ga2Zn) 1.70 0.13 0.11", "In 3 (5 O and 1 H, was 5 O) 2.24 -0.06 -0.47", "Zn 61 (4 O) 2.30 0.21 -0.30", "In 18 (5 O, was 6 O) 2.37 0.26 0.17", "O 127 (InGa2Zn) 2.49 -0.25 -0.58", "O 136 (In2Ga, was In2GaZn) 2.52 -0.35 -0.88", "O 88 (GaZn3, was GaZn2) 2.62 -0.21 0.46", "O 165 (InGaZn) 2.62 -0.29 -0.40", "O 113 (InGaZn) 2.63 -0.01 -0.40", "O 100 (In2Ga) 2.80 -0.32 -0.25", "O 138 (In2Ga2) 2.80 0.41 0.18", "Ga 37 (4 O) 2.81 -0.29 -0.46", "O 97 (In2Ga) 2.86 -0.58 -0.06", "O 104 (In2Zn2) 2.99 0.08 -0.03", "In 1 (6 O) 3.23 -0.41 -0.20", "O 99 (In2Ga) 3.30 -0.49 0.00", "O 125 (InGa2Zn) 3.38 0.49 -0.27", "O 156 (In3Ga) 3.38 -0.42 -0.35", "O 76 (In2Ga) 3.43 -0.18 -0.11", "Ga 26 (5 O) 3.45 -0.07 -0.12", "O 87 (In2Ga) 3.48 -0.38 -0.50", "Ga 44 (5 O) 3.53 0.28 0.08", "Zn 71 (4 O) 3.55 0.40 -0.06", "O 146 (In2Ga) 3.58 -0.53 -0.34", "O 141 (In4) 3.67 0.14 0.13", "Ga 35 (4 O) 3.89 0.19 -0.29", "O 157 (InGaZn) 3.99 -0.33 -0.10"]}, "initial-state_shifts_in_r²SCAN_of_the_cell's_95_O": {"mean_change_from_the_perfect_film_of_the_19_within_4_Å_eV": -0.23, "greatest_eV": {"here": 0.74, "at_the_same_sites_in_the_perfect_film": 1.0}, "number_over_+0.8_eV": {"here": 0, "at_the_same_sites_in_the_perfect_film": 1}}, "rough_addition_to_the_shifts_beside_the_defect_if_it_were_alone,_with_no_background_or_free_carriers,_as_a_point_charge_in_the_film's_calculated_static_permittivity_eV": -0.2, "mean_seconds_for_one_hole_on_16_vCPUs,_with_the_last_two_starting_from_r²SCAN's_orbitals": {"the start in PBEsol": 275, "r²SCAN": 448, "LAK": 542, "HSE06": 2807}, "run_times": ["r²SCAN ground state, with core levels and field gradients, in VASP, 2 runs (168 atoms): 492 to 870 s each on 16 vCPUs (AMD EPYC).", "single points with a core hole in r²SCAN, then LAK, then HSE06, in VASP, 4 runs (168 atoms): 3,399 to 4,961 s each on 16 vCPUs (AMD EPYC, Intel Xeon).", "LAK ground state, with core levels and field gradients, in VASP (168 atoms): 823 s on 16 vCPUs (AMD EPYC).", "HSE06 ground state, with core levels and field gradients, in VASP (168 atoms): 2,861 s on 16 vCPUs (Intel Xeon)."]}